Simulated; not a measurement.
{"formula": "ScTi2Te4", "space_group": "C2/m", "property": "band gap", "method": {"name": "HSE06, without phonons or spin–orbit coupling", "program": "dft", "known_error": "In our tests on 44 magnetic insulators of 3d metals, HSE06 missed the measured gap, mostly an edge of absorption, by 0.7 eV on average, and was usually too wide."}, "notes": ["Whether the gap is direct is judged in the zone of the magnetic cell, which is twice as large as the crystal's primitive cell and folds its bands.", "Spin–orbit coupling, which is left out, may narrow or close this gap.", "In our tests on 257 tellurides, it took 0.2 eV off the gap in the median, and up to 0.6.", "HSE06 can hold up moments and open a false gap in a compound that is really a metal, as many with one d electron or a mixed valence are.", "HSE06 with spin–orbit coupling isn't set up here for magnets.", "The remaining notes are on the crystal's structure and ground state.", "r²SCAN+rVV10 can give a metal moments that are too large, or that the real one lacks, and can choose the wrong order."], "caution": "The crystal's structure or ground state is in some doubt; see the notes after the results.", "structure": {"cell": {"a": 14.841, "b": 3.942, "c": 7.012, "beta": 116.63}, "sites": [["Sc", "2a", 0, 0, 0], ["Ti", "4i", 0.253, 0, 0.2981], ["Te", "4i", 0.1137, 0, 0.458], ["Te", "4i", 0.3602, 0, 0.0256]], "relaxed_in": "r²SCAN+rVV10", "starting_structure": "a calculated one from the Alexandria database"}, "values": {"band_gap_eV": 0.54, "gap_type": "indirect", "least_direct_gap_eV": 0.69, "band_gap_with_spin_orbit_eV": null}, "ground_state": {"method": "r²SCAN+rVV10", "program": "dft", "energy_above_hull_meV_per_atom": 7, "band_gap_eV": 0.0, "band_gap_with_spin_orbit_eV": 0.0, "magnetic_order": "antiferromagnetic", "kind_of_order_is_decided_in_this_method": false}, "notes_on_the_results": {"notes": ["The structure was relaxed as a metal's, since r²SCAN+rVV10 leaves it no gap.", "The remaining notes are on the crystal's structure and ground state.", "The magnetic order is undecided, since the lowest states are too close to rank with confidence."]}, "run_times": {"this_property": ["HSE06 single point with band energies, with its SCF unconverged, 2 runs (14 atoms, 40 k-points, bands at 9 k-points, spin-polarised): 3.9 to 7.9 min each on 16 vCPUs (AMD EPYC).", "PBEsol+U single point, 3 runs (14 atoms, 8 k-points, spin-polarised): 17 to 20 s each on 4 vCPUs (AMD EPYC), summing to 56 s.", "PBEsol+U search for the lowest filling of the orbitals (14 atoms, 8 k-points, spin-polarised, light settings): 9.1 min on 4 vCPUs (AMD EPYC).", "PBEsol+U single point, 3 runs (14 atoms, 8 k-points, spin-polarised): 12 to 66 s each on 4 vCPUs (AMD EPYC), summing to 2.3 min.", "HSE06 single point with band energies, 4 runs (14 atoms, 40 k-points, spin-polarised): from 96 s (bands at 9 k-points) to 1.9 min (bands at 8 k-points) on 32 vCPUs (AMD EPYC), summing to 7.0 min.", "Together these used 7.7 vCPU-hours."]}}